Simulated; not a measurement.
{"material": "amorphous Al₇₀Si₃₀ oxynitride with 17% N", "family": "silicate glasses and oxynitrides", "design": {"base": "Al", "second": "Si", "second_percent": 30, "third": null, "third_percent": 0, "fourth": null, "fourth_percent": 0, "nitrogen": 17}, "nominal_atomic_percent": {"Al": 27.77, "N": 10.26, "O": 50.07, "Si": 11.9}, "method": "One cell of this glass, which learned potentials quenched from the melt and DFT then relaxed. One cell's values scatter about the glass's. Springs kept the hot anions from pairing. So fast a quench leaves more disorder than a real glass has, and the composition may really crystallise or unmix. VASP then calculated the cells in r²SCAN+rVV10 at one k-point, without spin. A cell counts as relaxed if no force is over 0.15 eV/Å. A learned potential proposes how the ions follow a strain or a field, and directions in which it slides are pinned. That can leave one cell's modulus a fifth too high. The moduli are Voigt's averages, an upper bound. Neighbours are counted within 1.32 times the cation's usual distance to its three nearest anions, and their means are over the cations. The mean bond length averages each kind of bond's median. The formation energy is from the elements' crystals and molecules, whose runs had their own cutoff and k-meshes, with no correction. The electrons' responses are plain r²SCAN's. The spectrum is of independent electrons on a finer mesh, with the empty bands raised by HSE06's shift. Tauc's line is fitted where α is 30,000 to 200,000 per cm, and no gap is given where it ends well below the cells' lowest transitions. The index is at 633 nm, from ε∞ in a finite field, with that spectrum's dispersion.", "check_against_measurements": {"summary": "Against measurements on dense films and bulk glasses of oxides and oxynitrides, this method's mean error, and its root-mean-square error in a change, were: density 1% low and 5% (45 cases); Young's modulus 18% low and 21% (29 cases); index 1% high and 3% (34 cases); dielectric constant κ 3% low and 37% (76 cases); Tauc gap 13% low and 23% (31 cases, and 1 with no value). Over amorphous materials of all sorts, they were 1% high and 2% for 50 bond lengths, and 1% high and 13% for 53 coordination numbers. No formation energy or thermal conductivity was compared.", "properties": {"density": {"bar": "met", "least_change_taken_as_resolved": "12%"}, "Young's modulus": {"bar": "missed, with an error in a change of 21% (23% among films), against a bar of 11% and 64% for predicting no change", "least_change_taken_as_resolved": "26%"}, "refractive index": {"bar": "missed, with an error in a change of 4.1% among films, against a bar of 3.5% and 19% for predicting no change", "least_change_taken_as_resolved": "7%"}, "dielectric constant κ": {"bar": "missed, with an error in a change of 37% (45% among films), against a bar of 15% and 90% for predicting no change", "least_change_taken_as_resolved": "45%"}, "Tauc gap": {"bar": "missed, with an error in a change of 23%, against a bar of 9% and 39% for predicting no change", "least_change_taken_as_resolved": "26%"}, "mean bond length": {"bar": "missed, with an error in a change of 2.7% among films, against a bar of 2% and 22% for predicting no change", "least_change_taken_as_resolved": "4%"}, "mean coordination number": {"bar": "missed, with an error in a change of 13% (15% among films), against a bar of 10% and 69% for predicting no change", "least_change_taken_as_resolved": "17%"}}}, "atoms_in_the_cell": {"Al": 28, "N": 10, "O": 51, "Si": 12}, "density_g_per_cm3": 2.879, "youngs_modulus_gpa": 143.023, "mean_coordination": 4.325, "mean_bond_length_angstrom": 1.78, "formation_energy_ev_per_atom": -2.75, "bulk_modulus_gpa": 108.713, "shear_modulus_gpa": 55.836, "failures": [], "structure_from_the_learned_potential": {"cubic_cell_side_angstrom": 10.576, "positions_angstrom": {"Al": [[9.887, 0.936, 1.615], [9.398, 3.562, 3.469], [7.674, 3.861, 5.482], [9.301, 8.417, 6.727], [7.563, 5.378, 9.273], [3.335, 1.945, 9.017], [2.924, 9.492, 6.007], [6.892, 8.477, 9.953], [2.149, 4.426, 7.579], [2.177, 10.161, 0.248], [0.859, 5.458, 2.047], [1.316, 7.33, 5.661], [2.615, 4.508, 10.462], [9.567, 5.297, 6.612], [5.46, 3.558, 0.146], [6.791, 6.895, 6.783], [5.634, 3.56, 3.296], [3.942, 5.505, 5.747], [5.014, 8.016, 4.45], [1.61, 2.447, 1.963], [5.387, 3.615, 7.761], [4.404, 0.416, 3.223], [3.531, 5.125, 2.318], [2.633, 8.062, 2.939], [10.545, 5.82, 9.394], [0.353, 10.424, 6.545], [4.98, 8.6, 1.459], [6.855, 9.868, 5.306]], "N": [[1.476, 8.809, 6.886], [0.967, 9.496, 9.635], [2.964, 8.565, 0.989], [2.768, 1.755, 3.317], [4.055, 4.27, 4.186], [7.457, 3.325, 3.692], [2.057, 4.127, 1.55], [9.843, 5.121, 2.765], [0.252, 10.551, 3.013], [9.517, 3.68, 5.344]], "O": [[3.518, 5.926, 0.419], [6.363, 0.403, 6.559], [3.822, 3.349, 10.035], [6.138, 10.059, 9.754], [0.225, 7.256, 8.519], [2.184, 2.7, 8.053], [5.872, 1.911, 0.288], [8.658, 8.592, 9.839], [2.231, 6.314, 2.797], [7.706, 0.419, 4.308], [9.099, 8.604, 2.873], [6.811, 8.245, 4.048], [8.195, 1.34, 1.993], [1.724, 3.163, 5.322], [2.25, 5.886, 6.168], [5.636, 1.739, 3.181], [4.522, 7.532, 2.823], [5.135, 4.301, 1.755], [1.775, 0.131, 5.282], [5.156, 7.757, 10.432], [5.074, 9.86, 4.543], [4.0, 4.596, 7.284], [7.747, 6.528, 2.176], [7.541, 8.468, 6.446], [6.374, 3.366, 6.422], [1.573, 5.062, 9.22], [2.911, 9.876, 3.156], [0.42, 4.287, 7.143], [9.821, 9.505, 5.359], [7.803, 5.56, 6.176], [10.469, 2.498, 2.472], [10.372, 6.112, 0.583], [6.193, 4.245, 9.222], [9.127, 5.248, 8.461], [9.681, 9.805, 7.837], [3.218, 8.054, 4.953], [10.122, 6.914, 6.083], [4.937, 10.403, 1.581], [0.005, 1.526, 6.662], [6.809, 8.681, 1.393], [8.064, 4.95, 0.316], [1.479, 1.068, 0.92], [3.651, 0.515, 10.053], [5.285, 6.738, 5.779], [9.556, 0.386, 10.551], [6.884, 6.905, 8.603], [0.926, 8.101, 3.974], [4.859, 1.949, 8.08], [2.876, 7.604, 8.935], [3.873, 10.351, 7.135], [4.159, 1.857, 5.561]], "Si": [[10.263, 9.187, 3.797], [8.928, 5.657, 1.482], [4.905, 0.949, 6.754], [3.161, 2.79, 4.667], [9.812, 9.735, 9.561], [1.438, 8.321, 8.523], [7.331, 1.579, 3.291], [1.758, 0.351, 3.659], [7.614, 8.05, 2.651], [3.535, 7.455, 10.401], [0.279, 2.983, 6.14], [5.267, 0.467, 0.06]]}}, "structure_relaxed_by_dft": {"cubic_cell_side_angstrom": 10.572, "positions_angstrom": {"Al": [[9.882, 0.938, 1.61], [9.401, 3.561, 3.473], [7.669, 3.867, 5.473], [9.29, 8.412, 6.71], [7.56, 5.376, 9.273], [3.341, 1.951, 9.022], [2.925, 9.49, 6.001], [6.892, 8.468, 9.949], [2.148, 4.429, 7.585], [2.188, 10.16, 0.242], [0.858, 5.466, 2.046], [1.319, 7.324, 5.649], [2.617, 4.505, 10.466], [9.563, 5.296, 6.619], [5.469, 3.569, 0.151], [6.78, 6.893, 6.786], [5.635, 3.562, 3.303], [3.935, 5.504, 5.742], [5.004, 8.018, 4.457], [1.606, 2.446, 1.959], [5.388, 3.62, 7.752], [4.409, 0.408, 3.223], [3.533, 5.124, 2.322], [2.642, 8.058, 2.929], [10.541, 5.812, 9.394], [0.351, 10.416, 6.539], [4.979, 8.589, 1.448], [6.853, 9.87, 5.31]], "N": [[1.469, 8.807, 6.876], [0.97, 9.492, 9.624], [2.966, 8.561, 0.98], [2.774, 1.752, 3.312], [4.049, 4.267, 4.184], [7.463, 3.324, 3.677], [2.056, 4.127, 1.561], [9.843, 5.123, 2.779], [0.258, 10.541, 3.0], [9.506, 3.677, 5.35]], "O": [[3.514, 5.925, 0.423], [6.367, 0.415, 6.561], [3.828, 3.352, 10.038], [6.144, 10.052, 9.747], [0.236, 7.24, 8.514], [2.19, 2.695, 8.043], [5.878, 1.92, 0.294], [8.659, 8.585, 9.845], [2.236, 6.314, 2.796], [7.704, 0.419, 4.303], [9.093, 8.594, 2.86], [6.799, 8.26, 4.05], [8.189, 1.331, 1.984], [1.711, 3.16, 5.303], [2.243, 5.879, 6.159], [5.627, 1.74, 3.188], [4.525, 7.537, 2.825], [5.134, 4.303, 1.76], [1.771, 0.123, 5.271], [5.157, 7.751, 10.415], [5.064, 9.861, 4.559], [3.993, 4.594, 7.281], [7.733, 6.504, 2.229], [7.531, 8.464, 6.441], [6.345, 3.383, 6.387], [1.569, 5.049, 9.228], [2.918, 9.868, 3.148], [0.424, 4.29, 7.142], [9.814, 9.499, 5.348], [7.797, 5.561, 6.182], [10.466, 2.489, 2.484], [10.36, 6.115, 0.588], [6.187, 4.25, 9.213], [9.122, 5.249, 8.464], [9.675, 9.788, 7.829], [3.207, 8.047, 4.949], [10.117, 6.914, 6.075], [4.954, 10.392, 1.586], [0.008, 1.52, 6.665], [6.81, 8.654, 1.385], [8.041, 4.964, 0.331], [1.493, 1.072, 0.914], [3.665, 0.519, 10.053], [5.279, 6.738, 5.778], [9.562, 0.397, 10.539], [6.884, 6.908, 8.601], [0.925, 8.097, 3.963], [4.861, 1.956, 8.08], [2.883, 7.603, 8.914], [3.873, 10.338, 7.141], [4.14, 1.853, 5.571]], "Si": [[10.256, 9.182, 3.784], [8.919, 5.655, 1.502], [4.901, 0.95, 6.759], [3.156, 2.788, 4.664], [9.81, 9.731, 9.552], [1.438, 8.314, 8.509], [7.327, 1.583, 3.285], [1.763, 0.347, 3.648], [7.604, 8.039, 2.658], [3.533, 7.45, 10.386], [0.274, 2.983, 6.143], [5.283, 0.471, 0.064]]}}, "run_times": ["melt and quench on the learned potential PET-MAD-S 1.6 (with VASP's single points, to correct its pressure), 6 runs (98 to 103 atoms): 7,932 to 13,055 s each on 4 vCPUs (AMD EPYC).", "r²SCAN+rVV10 relaxation in VASP, 6 runs (98 to 103 atoms): 253 to 696 s each on 16 vCPUs (AMD EPYC).", "r²SCAN response to a field in VASP, 4 runs (101 to 103 atoms): 329 to 903 s each on 16 vCPUs (AMD EPYC, Intel Xeon).", "r²SCAN+rVV10 force constants in VASP, 4 runs (101 to 103 atoms): 444 to 699 s each on 16 vCPUs (AMD EPYC, Intel Xeon).", "r²SCAN+rVV10 elastic constants in VASP, 6 runs (98 to 103 atoms): 463 to 1,087 s each on 16 vCPUs (AMD EPYC, Intel Xeon).", "HSE06 levels in VASP, 4 runs (101 to 103 atoms): 76 to 168 s each on 16 vCPUs (AMD EPYC, Intel Xeon).", "r²SCAN optical spectrum in VASP, 4 runs (101 to 103 atoms): 399 to 742 s each on 16 vCPUs (AMD EPYC)."]}